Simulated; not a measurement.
{"series": "Capture at the (+1/0) level of H_i in Hf₀.₅Zr₀.₅O₂ in hafnia's polar orthorhombic form, with Hf and Zr in alternate (001) planes, alone and with a neighbouring defect", "what_changes": "the neighbour", "about": "These values are gathered from the members' own records, and the series may have further members that aren't given here. A pair of members is compared in the methods that have both. The methods disagree on it if two put it in opposite orders, each by more than any stated margin, and it's otherwise too close to tell if one is within that margin. Signs are counted likewise. A percentage is null where the mean size is within the margin. Agreement between methods doesn't show that they're right.", "quantities": [{"quantity": "the level above the valence band, in eV", "methods_and_checks": ["DFT, in supercells of 120 to 224 sites, with the screened hybrid HSE06, r²SCAN with 1/ε∞ of exact exchange (DD-r²SCAN), the middle-range hybrid HISS and plain r²SCAN. Each has its own band edges and its own curves, along the line between the two charges' minima. A small v is a vacancy. HSE06's levels passed their lab check, missing 55 measured ones, mostly in Si, Ge and GaN, by 0.13 eV on average (10% of the gap), while HISS's and r²SCAN's failed it. HSE06's differences within a host missed by 0.14 eV, nearly their own mean size, its only three in oxides were about 0.4 eV too shallow, and no gate oxide or silicon nitride was checked."], "members": [{"member": "H_i", "note": "0 is never the stable charge.", "HSE06": 5.27, "DD-r²SCAN": 5.66, "HISS": 6.0, "r²SCAN": 4.4}, {"member": "v_Hf–H_i", "note": "Its own record has further notes.", "DD-r²SCAN": 1.59, "HISS": 1.93, "r²SCAN": 0.51}, {"member": "v_O–H_i", "note": "It lies on site 1 of O's 4 kinds (1 Hf and 2 Zr at a mean 2.11 Å in the crystal). 0 is never the stable charge.", "HSE06": 5.0, "DD-r²SCAN": 5.37, "HISS": 5.64, "r²SCAN": 4.15}, {"member": "C_O–H_i", "note": "It lies on site 1 of O's 4 kinds (1 Hf and 2 Zr at a mean 2.11 Å in the crystal). 0 is never the stable charge. Its own record has further notes.", "HSE06": 3.3, "DD-r²SCAN": 3.47, "HISS": 3.84, "r²SCAN": 2.29}, {"member": "Mg_Hf–H_i", "note": "0 is never the stable charge. Its own record has further notes. Its +1 is a form that was reached from a neighbouring charge, 0.42 eV (8% of the gap) under the search's, and other members may have such a form uncounted.", "HSE06": 1.69, "DD-r²SCAN": 1.8, "HISS": 2.18, "r²SCAN": 0.64}, {"member": "Al_Hf–H_i", "note": "Its own record has further notes. It's outside the gap in r²SCAN. The search for starts, in HSE06 or r²SCAN, met a state well under its own lowest Al_Hf–H_i(+1), at this charge or another, in which the host had rearranged further or another defect had formed. That state wasn't taken as a start.", "HSE06": 0.53, "DD-r²SCAN": 0.94, "HISS": 1.06}, {"member": "Al_Zr–H_i", "note": "Its own record has further notes. It's outside the gap in r²SCAN. The search for starts, in HSE06 or r²SCAN, met a state well under its own lowest Al_Zr–H_i(+1), at this charge or another, in which the host had rearranged further or another defect had formed. That state wasn't taken as a start.", "HSE06": 0.51}, {"member": "Sc_Hf–H_i", "note": "Its own record has further notes. It's outside the gap in r²SCAN.", "DD-r²SCAN": 0.9, "HISS": 1.03}, {"member": "Ti_Hf–H_i", "HSE06": 3.35, "DD-r²SCAN": 3.61, "HISS": 3.52, "r²SCAN": 2.94}, {"member": "Ga_Hf–H_i", "note": "Its own record has further notes. It's outside the gap in r²SCAN. The search for starts, in HSE06 or r²SCAN, met a state well under its own lowest Ga_Hf–H_i(+1), at this charge or another, in which the host had rearranged further or another defect had formed. That state wasn't taken as a start.", "HSE06": 0.57, "DD-r²SCAN": 0.93, "HISS": 1.05, "r²SCAN": -0.07}, {"member": "Sr_Hf–H_i", "note": "0 is never the stable charge. Its own record has further notes.", "HSE06": 1.32, "DD-r²SCAN": 1.49, "HISS": 1.88, "r²SCAN": 0.3}, {"member": "Y_Hf–H_i", "note": "Its own record has further notes. It's outside the gap in r²SCAN.", "HSE06": 0.45, "DD-r²SCAN": 0.81, "HISS": 0.92, "r²SCAN": -0.16}, {"member": "Y_Zr–H_i", "note": "Its own record has further notes. It's outside the gap in r²SCAN. The search for starts, in HSE06 or r²SCAN, met a state well under its own lowest Y_Zr–H_i(+1), at this charge or another, in which the host had rearranged further or another defect had formed. That state wasn't taken as a start.", "HSE06": 0.51, "HISS": 0.98, "r²SCAN": -0.07}, {"member": "La_Hf–H_i", "note": "Its own record has further notes. The search for starts, in HSE06 or r²SCAN, met a state well under its own lowest La_Hf–H_i(+1), at this charge or another, in which the host had rearranged further or another defect had formed. That state wasn't taken as a start.", "HSE06": 0.66, "DD-r²SCAN": 1.02, "HISS": 1.08, "r²SCAN": 0.06}, {"member": "La_Zr–H_i", "note": "Its own record has further notes. The search for starts, in HSE06 or r²SCAN, met a state well under its own lowest La_Zr–H_i(+1), at this charge or another, in which the host had rearranged further or another defect had formed. That state wasn't taken as a start.", "HSE06": 0.64, "DD-r²SCAN": 1.0, "HISS": 1.08, "r²SCAN": 0.06}, {"member": "Ta_Hf–H_i", "note": "+1 is never the stable charge. Its own record has further notes.", "HSE06": 3.04, "DD-r²SCAN": 3.43, "HISS": 3.79, "r²SCAN": 2.15}]}, {"quantity": "the mean of the two charges' relaxation energies, in eV", "methods_and_checks": ["DFT, in supercells of 120 to 224 sites, with the screened hybrid HSE06, r²SCAN with 1/ε∞ of exact exchange (DD-r²SCAN), the middle-range hybrid HISS and plain r²SCAN. Each has its own band edges and its own curves, along the line between the two charges' minima. A small v is a vacancy. These missed their lab check: 20 in HSE06, mostly in GaN, were too large by 0.17 eV on average (53% of their mean), as an offset and not a factor, though changes within a host were good to 28%."], "members": [{"member": "H_i", "note": "0 is never the stable charge. HSE06's, DD-r²SCAN's, HISS's and r²SCAN's rest on an extended curve.", "HSE06": 1.06, "DD-r²SCAN": 1.15, "HISS": 1.04}, {"member": "v_Hf–H_i", "note": "Its own record has further notes.", "HSE06": 3.18, "DD-r²SCAN": 3.33, "HISS": 3.72, "r²SCAN": 2.51}, {"member": "v_O–H_i", "note": "It lies on site 1 of O's 4 kinds (1 Hf and 2 Zr at a mean 2.11 Å in the crystal). 0 is never the stable charge. HSE06's and r²SCAN's rest on an extended curve.", "DD-r²SCAN": 0.9, "HISS": 0.97}, {"member": "C_O–H_i", "note": "It lies on site 1 of O's 4 kinds (1 Hf and 2 Zr at a mean 2.11 Å in the crystal). 0 is never the stable charge. Its own record has further notes. HSE06's, DD-r²SCAN's, HISS's and r²SCAN's rest on an extended curve.", "HSE06": 2.9, "DD-r²SCAN": 2.86, "HISS": 3.21, "r²SCAN": 2.63}, {"member": "Mg_Hf–H_i", "note": "0 is never the stable charge. Its own record has further notes. Its +1 is a form that was reached from a neighbouring charge, 0.42 eV (8% of the gap) under the search's, and other members may have such a form uncounted. HSE06's, DD-r²SCAN's, HISS's and r²SCAN's rest on an extended curve. In DD-r²SCAN and r²SCAN the relaxation energy of Mg_Hf–H_i(+1) is from a calculated point that the curves leave out, where the carrier has partly spread.", "HSE06": 3.73, "DD-r²SCAN": 3.76, "HISS": 4.4}, {"member": "Al_Hf–H_i", "note": "Its own record has further notes. HSE06's, DD-r²SCAN's, HISS's and r²SCAN's rest on an extended curve.", "HSE06": 1.33, "DD-r²SCAN": 1.39, "HISS": 1.54}, {"member": "Al_Zr–H_i", "note": "Its own record has further notes. HSE06's and r²SCAN's rest on an extended curve."}, {"member": "Sc_Hf–H_i", "note": "Its own record has further notes. HSE06's, DD-r²SCAN's and r²SCAN's rest on an extended curve.", "DD-r²SCAN": 1.27}, {"member": "Ti_Hf–H_i", "HSE06": 1.0, "DD-r²SCAN": 1.03, "r²SCAN": 0.87}, {"member": "Ga_Hf–H_i", "note": "Its own record has further notes. HSE06's, DD-r²SCAN's, HISS's and r²SCAN's rest on an extended curve.", "DD-r²SCAN": 1.45}, {"member": "Sr_Hf–H_i", "note": "0 is never the stable charge. Its own record has further notes. HSE06's, DD-r²SCAN's, HISS's and r²SCAN's rest on an extended curve. In r²SCAN the relaxation energy of Sr_Hf–H_i(+1) is from a calculated point that the curves leave out, where the carrier has partly spread.", "HSE06": 3.33, "DD-r²SCAN": 3.38, "HISS": 3.93}, {"member": "Y_Hf–H_i", "note": "Its own record has further notes. HSE06's, DD-r²SCAN's and r²SCAN's rest on an extended curve.", "HSE06": 1.22, "DD-r²SCAN": 1.27, "HISS": 1.39}, {"member": "Y_Zr–H_i", "note": "Its own record has further notes. HSE06's, DD-r²SCAN's and r²SCAN's rest on an extended curve.", "HSE06": 1.19, "DD-r²SCAN": 1.25, "HISS": 1.37}, {"member": "La_Hf–H_i", "note": "Its own record has further notes. HSE06's, DD-r²SCAN's and r²SCAN's rest on an extended curve.", "HSE06": 1.33, "DD-r²SCAN": 1.41, "HISS": 1.54}, {"member": "La_Zr–H_i", "note": "Its own record has further notes. HSE06's, DD-r²SCAN's and r²SCAN's rest on an extended curve.", "HSE06": 1.33}, {"member": "Ta_Hf–H_i", "note": "+1 is never the stable charge. Its own record has further notes. r²SCAN's rests on an extended curve.", "HSE06": 2.71, "DD-r²SCAN": 2.84, "HISS": 3.03, "r²SCAN": 2.44}]}, {"quantity": "the classical barrier to capturing an electron, in eV, where the level is in the gap and the curves give one under 2.5", "methods_and_checks": ["DFT, in supercells of 120 to 224 sites, with the screened hybrid HSE06, r²SCAN with 1/ε∞ of exact exchange (DD-r²SCAN), the middle-range hybrid HISS and plain r²SCAN. Each has its own band edges and its own curves, along the line between the two charges' minima. A small v is a vacancy. These missed their lab check: half of 16 in HSE06 were 0.12 to 2.3 eV where the measured activation energy is under 0.09, so a high one doesn't show that the real capture is slow."], "members": [{"member": "H_i", "note": "0 is never the stable charge. HSE06's, DD-r²SCAN's, HISS's and r²SCAN's rest on an extended curve.", "DD-r²SCAN": 0.03, "HISS": 0.05}, {"member": "v_Hf–H_i", "note": "Its own record has further notes. HSE06's, DD-r²SCAN's, HISS's and r²SCAN's rest on an extended curve.", "HSE06": 0.0, "DD-r²SCAN": 0.01, "HISS": 0.01, "r²SCAN": 0.0}, {"member": "v_O–H_i", "note": "It lies on site 1 of O's 4 kinds (1 Hf and 2 Zr at a mean 2.11 Å in the crystal). 0 is never the stable charge. HSE06's, DD-r²SCAN's and r²SCAN's rest on an extended curve.", "HSE06": 0.01, "DD-r²SCAN": 0.01, "HISS": 0.0, "r²SCAN": 0.05}, {"member": "C_O–H_i", "note": "It lies on site 1 of O's 4 kinds (1 Hf and 2 Zr at a mean 2.11 Å in the crystal). 0 is never the stable charge. Its own record has further notes. HSE06's, DD-r²SCAN's, HISS's and r²SCAN's rest on an extended curve.", "DD-r²SCAN": 0.02}, {"member": "Mg_Hf–H_i", "note": "0 is never the stable charge. Its own record has further notes. Its +1 is a form that was reached from a neighbouring charge, 0.42 eV (8% of the gap) under the search's, and other members may have such a form uncounted. HSE06's, DD-r²SCAN's, HISS's and r²SCAN's rest on an extended curve.", "HSE06": 0.01, "DD-r²SCAN": 0.0, "HISS": 0.03, "r²SCAN": 0.0}, {"member": "Al_Hf–H_i", "note": "Its own record has further notes. HSE06's is over 2.5."}, {"member": "Al_Zr–H_i", "note": "Its own record has further notes."}, {"member": "Sc_Hf–H_i", "note": "Its own record has further notes. HSE06's is over 2.5."}, {"member": "Ti_Hf–H_i", "note": "HISS's and r²SCAN's rest on an extended curve."}, {"member": "Ga_Hf–H_i", "note": "Its own record has further notes."}, {"member": "Sr_Hf–H_i", "note": "0 is never the stable charge. Its own record has further notes. HSE06's and HISS's rest on an extended curve.", "HSE06": 0.0, "HISS": 0.0}, {"member": "Y_Hf–H_i", "note": "Its own record has further notes."}, {"member": "Y_Zr–H_i", "note": "Its own record has further notes."}, {"member": "La_Hf–H_i", "note": "Its own record has further notes."}, {"member": "La_Zr–H_i", "note": "Its own record has further notes."}, {"member": "Ta_Hf–H_i", "note": "+1 is never the stable charge. Its own record has further notes. r²SCAN's rests on an extended curve.", "DD-r²SCAN": 0.06}]}, {"quantity": "the classical barrier to capturing a hole, in eV, where the level is in the gap and the curves give one under 2.5", "methods_and_checks": ["DFT, in supercells of 120 to 224 sites, with the screened hybrid HSE06, r²SCAN with 1/ε∞ of exact exchange (DD-r²SCAN), the middle-range hybrid HISS and plain r²SCAN. Each has its own band edges and its own curves, along the line between the two charges' minima. A small v is a vacancy. These missed their lab check: half of 16 in HSE06 were 0.12 to 2.3 eV where the measured activation energy is under 0.09, so a high one doesn't show that the real capture is slow."], "members": [{"member": "H_i", "note": "0 is never the stable charge. HSE06's is over 2.5."}, {"member": "v_Hf–H_i", "note": "Its own record has further notes."}, {"member": "v_O–H_i", "note": "It lies on site 1 of O's 4 kinds (1 Hf and 2 Zr at a mean 2.11 Å in the crystal). 0 is never the stable charge. HSE06's is over 2.5."}, {"member": "C_O–H_i", "note": "It lies on site 1 of O's 4 kinds (1 Hf and 2 Zr at a mean 2.11 Å in the crystal). 0 is never the stable charge. Its own record has further notes.", "r²SCAN": 0.01}, {"member": "Mg_Hf–H_i", "note": "0 is never the stable charge. Its own record has further notes. Its +1 is a form that was reached from a neighbouring charge, 0.42 eV (8% of the gap) under the search's, and other members may have such a form uncounted."}, {"member": "Al_Hf–H_i", "note": "Its own record has further notes. HSE06's, DD-r²SCAN's and HISS's rest on an extended curve.", "DD-r²SCAN": 0.03, "HISS": 0.03}, {"member": "Al_Zr–H_i", "note": "Its own record has further notes. HSE06's rests on an extended curve."}, {"member": "Sc_Hf–H_i", "note": "Its own record has further notes. DD-r²SCAN's rests on an extended curve.", "HSE06": 0.09, "DD-r²SCAN": 0.02, "HISS": 0.02}, {"member": "Ti_Hf–H_i"}, {"member": "Ga_Hf–H_i", "note": "Its own record has further notes. HSE06's, DD-r²SCAN's and HISS's rest on an extended curve.", "DD-r²SCAN": 0.03, "HISS": 0.03}, {"member": "Sr_Hf–H_i", "note": "0 is never the stable charge. Its own record has further notes."}, {"member": "Y_Hf–H_i", "note": "Its own record has further notes. DD-r²SCAN's and HISS's rest on an extended curve.", "DD-r²SCAN": 0.03, "HISS": 0.04}, {"member": "Y_Zr–H_i", "note": "Its own record has further notes. HSE06's, DD-r²SCAN's and HISS's rest on an extended curve.", "HSE06": 0.08, "DD-r²SCAN": 0.02, "HISS": 0.03}, {"member": "La_Hf–H_i", "note": "Its own record has further notes. HSE06's, DD-r²SCAN's and r²SCAN's rest on an extended curve.", "HSE06": 0.06, "DD-r²SCAN": 0.01, "HISS": 0.02}, {"member": "La_Zr–H_i", "note": "Its own record has further notes. HSE06's, DD-r²SCAN's and r²SCAN's rest on an extended curve.", "HSE06": 0.06, "DD-r²SCAN": 0.01, "HISS": 0.02}, {"member": "Ta_Hf–H_i", "note": "+1 is never the stable charge. Its own record has further notes.", "r²SCAN": 0.0}]}]}